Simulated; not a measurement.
{"formula": "(NH4)2MoO4", "space_group": "C2/m", "property": "refractive index and optical absorption", "method": {"name": "r²SCAN+rVV10 by independent particles, moved to HSE06's gap, without excitons, local fields, phonons or spin–orbit coupling", "program": "dft", "known_error": "In our tests on three crystals of molecules or rare-gas atoms the refractive index was 6 to 9% too high, partly because their relaxed cells are denser than the measured ones."}, "notes": ["The onsets rest on HSE06's gap, which is too narrow in such crystals, and leave out excitons, which lower a real edge and so take back much of that error, or reverse it. In our two tests, that gap lay 0.3 and 0.4 eV above the measured edge of absorption.", "Coordinates of k are in the reciprocal axes of the conventional cell.", "The remaining notes are on the crystal's structure and ground state.", "In a crystal of molecules, the gap in r²SCAN+rVV10 was typically 35 to 45% narrower than by G₀W₀ in our tests."], "values": {"refractive_index_at_long_wavelengths": 1.75, "electronic_permittivity": 3.05, "refractive_index_at_589_nm": 1.78, "refractive_index_at_589_nm_by_polarisation": {"along b": 1.77, "at 11° from c": 1.77, "at 17° from a": 1.79}, "birefringence_at_long_wavelengths": 0.02, "birefringence_at_589_nm": 0.02, "abbe_number": 36, "onset_of_direct_absorption_at_1_per_μm_eV": 6.11, "onset_above_band_gap_eV": 0.14, "onset_of_direct_absorption_at_10_per_μm_eV": 6.18, "direct_absorption_at_589_nm_per_μm": 0, "efficiency_of_an_ideal_solar_cell_0.5_μm_thick_by_direct_absorption_percent": 0.0}, "structure": {"cell": {"a": 12.609, "b": 6.515, "c": 7.641, "beta": 117.53}, "sites": [["N", "4i", 0.0214, 0, 0.2684], ["N", "4i", 0.3323, 0, 0.7616], ["H", "4i", 0.0787, 0, 0.2056], ["H", "4i", 0.0652, 0, 0.8452], ["H", "4i", 0.3599, 0, 0.9126], ["H", "4i", 0.4087, 0, 0.7441], ["H", "8j", 0.0401, 0.1273, 0.3586], ["H", "8j", 0.2211, 0.3743, 0.3049], ["Mo", "4i", 0.3337, 0, 0.2775], ["O", "4i", 0.1821, 0, 0.0947], ["O", "4i", 0.4302, 0, 0.1677], ["O", "8j", 0.1419, 0.2791, 0.5746]], "relaxed_in": "r²SCAN+rVV10", "starting_structure": "a calculated one from the Materials Project"}, "ground_state": {"method": "r²SCAN+rVV10", "program": "dft", "energy_above_hull_meV_per_atom": 0, "magnetic_order": "none"}, "notes_on_the_results": {"notes": ["Every transition is moved up by 1.12 eV, which makes the least direct gap 6.11 eV, as in HSE06. The band gap in HSE06 is 5.97 eV, and without phonons nothing is absorbed between the two.", "The transition across r²SCAN+rVV10's least direct gap, at a point near k = (0.32, 0, −0.09), is weak: its Kane energy 2|p|²/m is 0.12 eV, as a mean over polarisations. The first transition at that point whose mean Kane energy is 1 eV or more lies 0.19 eV higher. But absorption is strong just above that gap, so the transition across the least direct gap doesn't describe the edge.", "Some polarisation reaches 1 per μm at 6.11 eV, and at 6.19 eV all of them do, a spread of 0.08 eV. The first polarisation lies along b and the last nearly perpendicular to the bc plane, 90° apart.", "Up to 13 eV, the mean ε₂, smoothed by 0.1 eV, has peaks of 6.5 at 6.5 eV, 5.5 at 9.2 eV and 3.2 at 11.0 eV."]}, "run_times": {"this_property": ["HSE06 single point with band energies (30 atoms, 3×3×3 k-mesh, bands at 7 k-points): 15 s on 16 vCPUs (AMD EPYC).", "r²SCAN+rVV10 single point with independent-particle optics (30 atoms, 60 k-points, 136 bands, k·p interpolation between the k-points): 23 s on 16 vCPUs (AMD EPYC).", "r²SCAN+rVV10 single point with independent-particle optics (30 atoms, 60 k-points, 1 k-point for the optics, 58 empty bands): 19 s on 16 vCPUs (AMD EPYC).", "Together these used 15 vCPU-minutes."]}}